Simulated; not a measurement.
{"formula": "LaNi3", "space_group": "R-3m", "property": "orbital make-up of the electronic states", "method": {"name": "r²SCAN, with Löwdin's projections of the states", "program": "our DFT code", "known_error": "In our tests on 61 crystals, our DFT code and VASP agreed within 0.05 eV on a centre and 1 point on a share nine times in ten, but another choice of orbitals often changes a share by 10 to 60% of itself, and typically moves a centre by 0.1 eV, or by 0.3 for an early metal's d and 0.7 for a metal's p."}, "notes": ["Our DFT code projects the states on free atoms' orbitals, made orthogonal by Löwdin's method, and our own script averages over energy, so counts and shares are approximate.", "A shell's centre is the mean energy of the middle 80% of its filled states, over all its element's atoms, and its marks are the means around their 10% and 90% points. Its count includes its share of the bonds, so a formally empty shell has one too.", "Energies are from the Fermi level, and states are counted down to −12 eV, or −17 for La 5d. A shell may have gaps between its marks, so its centre is a mean and needn't be a level. Weight in a distant band can pull a mark far out, and the centre too.", "Densities of states are of both spins, and are converged to about 5%, except beside narrow peaks and in dips. Those at the Fermi level are averaged over about 0.1 eV, so beside a steep edge they take in its tail.", "The rest of the states lies in shells that aren't named, such as most elements' outer s, or in no orbital, as between the atoms. Most metals' empty p shells aren't projected on, so their neighbours' counts and shares take in part of that weight.", "The d shell of La is wide enough to take in part of the neighbours' states, so its weight in the filled states and at the Fermi level can be too high.", "The f shell of La is empty in the free atom, so its count is mixed in from other states, and its weight in the filled states and at the Fermi level depends much on the projection."], "caution": "The crystal's structure or ground state is in some doubt; see the notes after the results.", "values": {"filled_shells": {"La 5d": {"electrons_per_atom": 2.6, "centre_eV": -2.84, "lower_mark_eV": -4.9, "upper_mark_eV": -0.9}, "La 4f": {"electrons_per_atom": 0.3, "centre_eV": -1.88, "lower_mark_eV": -3.4, "upper_mark_eV": -0.6}, "Ni 3d": {"electrons_per_atom": 8.9, "centre_eV": -1.85, "lower_mark_eV": -3.2, "upper_mark_eV": -0.7}}, "states_at_the_fermi_level_per_eV_per_atom": 0.97, "mean_states_per_eV_per_atom_in_ranges_from_the_fermi_level": {"−1.5 to 0 eV": 1.97, "−0.3 to 0 eV": 0.79, "0 to 0.3 eV": 0.64, "0 to 1.5 eV": 0.68}, "shares_at_the_fermi_level_percent": {"Ni 3d": 77, "La 5d": 10, "La 4f": 1, "the rest": 12}, "states_at_the_fermi_level_per_eV_per_atom_of_its_element": {"La 5d": 0.39, "La 4f": 0.044, "Ni 3d": 0.99}}, "structure": {"cell": {"a": 5.013, "c": 24.851}, "sites": [["La", "3a", 0, 0, 0], ["La", "6c", 0, 0, 0.1378], ["Ni", "3b", 0, 0, 0.5], ["Ni", "6c", 0, 0, 0.3324], ["Ni", "18h", 0.1674, 0.8326, 0.2533]], "relaxed_in": "r²SCAN", "starting_structure": "a measured one from the Crystallography Open Database"}, "ground_state": {"method": "r²SCAN", "program": "our DFT code", "energy_above_hull_meV_per_atom": 7, "magnetic_order": "ferromagnetic", "kind_of_order_is_decided_in_this_method": false}, "notes_on_the_results": {"notes": ["Within 1.5 eV of the Fermi level the density of states, per eV and atom and averaged over about 0.1 eV, is highest (3.35) at −1.15 eV. Within 1.5 eV of the Fermi level it is lowest (0.53) at +0.20 eV.", "The remaining notes are on the crystal's structure and ground state.", "The magnetic order is undecided, since the lowest states are too close to rank with confidence. DFT often gives a metal weak moments that the real one lacks, so this one's may not be real."]}, "run_times": {"this_property": ["Our DFT code, r²SCAN single point with density of states (12 atoms, 8×8×8 k-mesh, 15×15×15 k-mesh for the density of states, spin-polarised): 95 s on 16 vCPUs (AMD EPYC)."]}}